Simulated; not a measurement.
{"formula": "ErNi9In2", "space_group": "P4/mbm", "property": "relaxed structure and formation energy", "method": {"name": "r²SCAN", "program": "our DFT code", "known_error": "On magnetic metals in our tests, it missed measured formation enthalpies by 0.08 eV per atom and volumes by 2% on average. Its competing phases and elements may have used any of our builds. Put on one zero, their energies agreed within 0.13 meV per atom in nine of ten, but about one magnetic run in fifty ended in another state."}, "notes": ["A learned potential took the relaxation's first steps, and DFT finished it. No distortion of lower symmetry was looked for, except any that an order of spins or orbitals brings, so the crystal may be unstable against one.", "The hull is built from a list of measured and predicted phases of these elements, in the same method. Most of those were relaxed by a learned potential and then loosely by DFT, which in a few left the potential's cell as it was.", "The states at the Fermi level are averaged over about 0.1 eV.", "A label such as Ni1 counts that element's sites, in the structure's order.", "Our list of phases has no other structure of this formula, so none was compared.", "Er is calculated as trivalent, with its 4f electrons held in the core, so their moment and levels are left out. Its PAW file is pslibrary's, regenerated with an added f projector that was set by agreement with VASP.", "Holding 4f in the core leaves false steps in formation energy from one lanthanide to the next. The energy above the hull mostly cancels these steps. A frozen 4f shell overstates the lanthanides' contraction.", "r²SCAN can give a metal moments that are too large, or that the real one lacks, and can choose the wrong order."], "structure": {"cell": {"a": 8.126, "c": 4.827}, "sites": [["Er", "2a", 0, 0, 0], ["Ni", "2c", 0, 0.5, 0.5], ["Ni", "8j", 0.0637, 0.2054, 0.5], ["Ni", "8k", 0.1764, 0.6764, 0.2516], ["In", "4g", 0.3751, 0.8751, 0]], "relaxed_in": "r²SCAN", "before_relaxation": {"source": "a calculated one from the Materials Project", "space_group": "P4/mbm", "cell": {"a": 8.252, "c": 4.786}, "sites": [["Er", "2a", 0, 0, 0], ["Ni", "2c", 0, 0.5, 0.5], ["Ni", "8j", 0.0632, 0.2057, 0.5], ["Ni", "8k", 0.1766, 0.6766, 0.2478], ["In", "4g", 0.375, 0.875, 0]]}}, "values": {"formation_energy_eV_per_atom": -0.222, "energy_above_hull_meV_per_atom": 17, "band_gap_eV": 0.0, "states_at_fermi_level_per_eV_per_atom": 0.77, "unenhanced_sommerfeld_coefficient_mJ_per_K2_per_mol_of_atoms": 1.82, "density_g_per_cm3": 9.64, "volume_Å3_per_atom": 13.28, "magnetic_order_without_4f_moments": "antiferromagnetic", "kind_of_order_is_decided_in_this_method": true, "net_moment_without_4f_moments_μB_per_formula_unit": 0.0, "dimensions_of_bonding": 3, "is_polar": false, "nearest_neighbours_Å": {"Ni–Ni": 2.36, "Ni–In": 2.59, "Er–Ni": 2.98}, "neighbours": {"Er": "16 Ni (8 at 2.98 and 8 at 3.23 Å) and 4 In at 3.21 Å", "Ni1": "8 Ni (4 at 2.36 and 4 at 2.45 Å) and 4 In at 2.81 Å [icosahedron]", "Ni2": "8 Ni at 2.44 to 2.65 Å, 2 In at 2.82 Å and 2 Er at 2.98 Å [distorted icosahedron]", "Ni3": "7 Ni at 2.36 to 2.48 Å, 3 In (1 at 2.59 and 2 at 2.77 Å) and 2 Er at 3.23 Å [icosahedron]", "In": "12 Ni at 2.59 to 2.82 Å, 1 In at 2.87 Å and 2 Er at 3.21 Å"}, "lowest_mixture_of_other_formulas": [{"formula": "ErNi4In", "space_group": "F-43m", "share_of_atoms": 0.5, "formation_energy_eV_per_atom": -0.404, "structure_is_from": "the Materials Project"}, {"formula": "Ni", "share_of_atoms": 0.333}, {"formula": "NiIn", "space_group": "P6/mmm", "share_of_atoms": 0.167, "formation_energy_eV_per_atom": -0.222, "structure_is_from": "the Materials Project"}], "energy_above_that_mixture_meV_per_atom": 17}, "notes_on_the_results": {"notes": ["The formation energy is relative to hcp Er (taken without spin, though weak 5d moments would lower that metal by about 20 meV per atom in r²SCAN with 4f frozen), ferromagnetic fcc Ni and tetragonal In.", "The relaxed crystal is itself among the listed phases, one from the Materials Project, and the Materials Project or the COD lists a sample in its space group."]}, "run_times": {"relaxation_and_ground_state": ["The learned potential PET-OMat, first guess at the structure, which DFT may not use (24 atoms): 10 s on 4 vCPUs (AMD EPYC).", "Our DFT code, r²SCAN single point, 2 runs (24 atoms): 28 s (144 k-points, light settings) and 41 s (45 k-points, spin-polarised) on 4 vCPUs (Intel Xeon).", "Our DFT code, r²SCAN single point, 70 runs (spin-polarised): from 14 s to 4.2 min (both of those: 24 atoms, 144 k-points, light settings) on 16 vCPUs, summing to 76 min.", "Our DFT code, r²SCAN relaxation, 2 runs (spin-polarised, 5 steps): 27 s (24 atoms, 128 k-points) and 1.8 min (48 atoms, 64 k-points) on 16 vCPUs (AMD EPYC).", "Our DFT code, r²SCAN single point, 13 runs (spin-polarised, light settings): from 2.0 min to 9.0 min (both of those: 24 atoms, 144 k-points) on 16 vCPUs, summing to 67 min.", "Our DFT code, r²SCAN single point, 3 runs (24 atoms, 144 k-points, spin-polarised, light settings): 13 to 21 min each on 32 vCPUs, summing to 54 min.", "Our DFT code, r²SCAN single point, with its SCF unconverged (24 atoms, 144 k-points, spin-polarised, light settings): 23 min on 16 vCPUs (Intel Xeon).", "Our DFT code, r²SCAN single point with band energies (48 atoms, 150 k-points, bands at 58 k-points, spin-polarised): 5.9 min on 16 vCPUs (Intel Xeon).", "Together these used 76 vCPU-hours."]}}